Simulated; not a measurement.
{"formula": "La2Cu2O5", "space_group": "Cc", "property": "a calculation that gave no result", "of": {"calculation": "magnetocrystalline anisotropy", "settings": {"functional": "r2SCAN", "self-consistent": false}}, "method": {"name": "magnetocrystalline anisotropy, for the crystal as relaxed in r²SCAN+U (U = 3 eV on Cu)", "program": "dft"}, "notes": ["The remaining notes are on the crystal's structure and ground state.", "In our tests on ten oxides and oxychlorides of divalent Cu, the gap in r²SCAN with a U missed measured ones by 0.4 eV on average, and was from 1.0 too narrow to 0.4 too wide.", "r²SCAN+U can choose the wrong magnetic order, or give one to a crystal that really has none.", "With a U, an order of the d orbitals can distort a crystal far more than it really does."], "caution": "The crystal's structure or ground state is in some doubt; see the notes after the results.", "structure": {"cell": {"a": 17.548, "b": 5.352, "c": 5.332, "beta": 107.51}, "sites": [["La", "4a", 0, 0.2456, 0], ["La", "4a", 0.2249, 0.2533, 0.2355], ["Cu", "4a", 0.1126, 0.2503, 0.6165], ["Cu", "4a", 0.3627, 0.2112, 0.8295], ["O", "4a", 0.1074, 0.4655, 0.3268], ["O", "4a", 0.1182, 0.0311, 0.9031], ["O", "4a", 0.2533, 0.2741, 0.7628], ["O", "4a", 0.3628, 0.1749, 0.4472], ["O", "4a", 0.4719, 0.2769, 0.9874]], "relaxed_in": "r²SCAN+U (U = 3 eV on Cu)", "starting_structure": "a calculated one from the Materials Project"}, "ground_state": {"method": "r²SCAN+U", "program": "dft", "energy_above_hull_meV_per_atom": 72, "magnetic_order": "antiferromagnetic"}, "notes_on_the_results": {"notes": ["The anisotropy is not settled, since second variation couldn't be solved, and self-consistent runs alone aren't made for an order of so low a symmetry. The finest k-mesh has 64 points, with a smearing of 0.05 eV.", "The remaining notes are on the crystal's structure and ground state.", "The crystal's relaxation began in space group Ima2 with 18 atoms in the primitive cell, and didn't keep that symmetry.", "Another structure of this formula, a measured one (COD 2005541) in space group Pbam, lies 54 meV per atom below the crystal.", "The pattern of the opposed spins is in doubt, since the order that was lowest in rougher runs seems to lack a change of structure by which the ground state gained."]}, "run_times": {"this_calculation": ["r²SCAN single point with force-theorem magnetic anisotropy, stopped by an error (18 atoms, 64 k-points, spin-polarised): 99 s on 16 vCPUs (AMD EPYC).", "r²SCAN single point (18 atoms, 64 k-points, spin-polarised): 51 s on 16 vCPUs (AMD EPYC).", "pymatgen, Ewald sums of magnetic dipoles: 1 s on 4 vCPUs (AMD EPYC).", "Together these used 40 vCPU-minutes."]}}